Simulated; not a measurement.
{"formula": "MgNb2Co3Sb3", "space_group": "Cc", "property": "Mössbauer parameters", "of": {"nucleus": "121Sb"}, "method": {"name": "r²SCAN", "program": "dft", "known_error": "In our tests its isomer shifts missed 16 measured ones by 0.5 mm/s on average, and its quadrupole couplings missed 83 measured ones of various elements, three of them Sb's, by 10% in the median."}, "notes": ["The parameters are for atoms at rest. Velocities are for the γ ray of 37.13 keV. The coupling is eQVzz, for the ground level's tabulated quadrupole moment Q of −543 mb (Stone, IAEA, INDC(NDS)-0833, 2021). A site's number counts its element's sites in the structure's order.", "The isomer shift is against InSb, from the density at the nucleus by a straight line that is fitted to the measured shifts of 16 sites. In our tests that line put InSb itself at +0.47 mm/s, and not at zero. How well it ranks similar crystals hasn't been tested.", "Spin–orbit coupling is left out, which can move the gradients at and beside Sb. In our tests it moved some heavy elements' by next to nothing, and Bi's in Bi₂Se₃ by over half."], "caution": "The crystal's structure or ground state is in some doubt; see the notes after the results.", "structure": {"cell": {"a": 7.275, "b": 12.602, "c": 7.273, "beta": 109.48}, "sites": [["Mg", "4a", 0, 0.0851, 0], ["Nb", "4a", 0.0005, 0.251, 0.5056], ["Nb", "4a", 0.0061, 0.4167, 0.0054], ["Co", "4a", 0.364, 0.4067, 0.1144], ["Co", "4a", 0.3718, 0.2411, 0.6361], ["Co", "4a", 0.3947, 0.0834, 0.1361], ["Sb", "4a", 0.2441, 0.0792, 0.755], ["Sb", "4a", 0.2502, 0.2475, 0.2569], ["Sb", "4a", 0.2619, 0.4189, 0.7494]], "relaxed_in": "r²SCAN", "starting_structure": "a calculated one from the Open Quantum Materials Database"}, "values": {"sites": {"Sb1": {"isomer_shift_mm_per_s": 2.82, "quadrupole_coupling_mm_per_s": 1.91, "Vzz_1e21_V_per_m2": -4.35, "asymmetry": 0.5, "Vzz_axis": "at 89° to its shortest bond (to Co)"}, "Sb2": {"isomer_shift_mm_per_s": 2.9, "quadrupole_coupling_mm_per_s": -2.37, "Vzz_1e21_V_per_m2": 5.41, "asymmetry": 0.4, "Vzz_axis": "at 66° to its shortest bond (to Co)"}, "Sb3": {"isomer_shift_mm_per_s": 2.9, "quadrupole_coupling_mm_per_s": 2.21, "Vzz_1e21_V_per_m2": -5.04, "asymmetry": 0.59, "Vzz_axis": "at 37° to its shortest bond (to Co)"}}, "mean_isomer_shift_mm_per_s": 2.87}, "ground_state": {"method": "r²SCAN", "program": "dft", "energy_above_hull_meV_per_atom": 0, "magnetic_order": "none"}, "notes_on_the_results": {"notes": ["By Löwdin's projections, Sb1's valence shell holds 1.54 s and 3.86 p electrons, of which the p orbital along the axis of Vzz holds 1.30 electrons, and the two across it 1.28 each on average; Sb2's valence shell holds 1.52 s and 3.84 p electrons, of which the p orbital along the axis of Vzz holds 1.33 electrons, and the two across it 1.26 each on average; Sb3's valence shell holds 1.53 s and 3.84 p electrons, of which the p orbital along the axis of Vzz holds 1.28 electrons, and the two across it 1.28 each on average. These counts move charge from anions to cations, so they compare only between sites with like neighbours, and to about 0.03 electron. In our tests an imbalance of under 0.2 electron followed the gradient poorly. In a few test crystals an s electron was worth about −19 mm/s of shift, and a p electron +1.", "The remaining notes are on the crystal's structure and ground state.", "Without spin–orbit coupling, a narrow gap in r²SCAN of a compound of Sb, Te, Hg or Tl can be too wide as well as too narrow."]}, "run_times": {"this_property": ["r²SCAN single point with electric field gradients (18 atoms, 5×5×5 k-mesh): 33 s on 16 vCPUs (AMD EPYC).", "r²SCAN single point (18 atoms, 5×5×5 k-mesh): 38 s on 16 vCPUs (AMD EPYC).", "Together these used 19 vCPU-minutes."]}}